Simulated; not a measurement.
{"formula": "K2Dy2USe6", "space_group": "C2/m", "property": "magnetic ground state among collinear orders", "method": {"name": "r²SCAN+rVV10", "program": "Our DFT code, and our DFT code for spin–orbit coupling", "known_error": "On compounds of Ce, Yb and the actinides in our tests, it told rightly whether a magnet has a net moment or is an antiferromagnet in 29 of 41, and gave moments to 30 of 43 that have no magnetic order. Its competing phases and elements may have used any of our builds. Put on one zero, their energies agreed within 0.13 meV per atom in nine of ten, but about one magnetic run in fifty ended in another state."}, "notes": ["The moments are spins alone, and a site's is that within a sphere whose radius is about 0.4 of its atom's shortest bond.", "The values with spin–orbit coupling rest on a further run, with no atom moved and the spins started along c. All the others leave it out. A small change in an actinide's spin doesn't show that the coupling matters little.", "Dy is calculated as trivalent, with its 4f electrons held in the core, so their moment and levels are left out. Its PAW file is pslibrary's, regenerated with an added f projector that was set by agreement with VASP.", "A partly filled 5f shell has several states in r²SCAN, and a calculation can end in one that is up to 0.1 eV per atom above the lowest, with another gap and another ranking of the magnetic orders.", "The moments on uranium are the spins alone, without the orbital moment, which opposes the spin and is usually as large or larger. The real moments on uranium, and their order, may be quite different, or they may vanish.", "The fillings of the 5f orbitals in these states weren't compared, so some of the difference between them may not be a coupling of the spins.", "r²SCAN puts the filled 5f levels of uranium too high and the empty ones too low, so the real gap may be much wider than r²SCAN's."], "caution": "Some of these results are doubtful; see the notes after them.", "structure": {"cell": {"a": 7.164, "b": 12.446, "c": 8.029, "beta": 107.49}, "sites": [["K", "4g", 0, 0.1676, 0], ["Dy", "4h", 0, 0.3332, 0.5], ["U", "2c", 0, 0, 0.5], ["Se", "4i", 0.2629, 0, 0.2963], ["Se", "8j", 0.2341, 0.1661, 0.7043]], "relaxed_in": "r²SCAN+rVV10", "starting_structure": "a calculated one from the Alexandria database"}, "values": {"magnetic_order_without_4f_moments": "antiferromagnetic", "kind_of_order_is_decided_in_this_method": true, "net_moment_without_4f_moments_μB_per_formula_unit": 0.0, "site_moments_without_4f_moments_μB": {"U": [1.99, -1.99]}, "with_spin_orbit": {"sizes_of_spin_moments_without_4f_moments_μB": {"U": 1.86}}, "without_it_on_the_same_k_points": {"sizes_of_spin_moments_without_4f_moments_μB": {"U": 1.99}}, "list_of_orders": [{"order": "the ground state's order (spins opposed in 2/3 of the U–U pairs at 7.16 Å and none at 8.05 Å)", "energy_meV_per_magnetic_atom": -49}, {"order": "spins opposed in 2/3 of the U–U pairs at 7.16 Å and all at 8.05 Å", "energy_meV_per_magnetic_atom": -49}, {"order": "parallel spins", "energy_meV_per_magnetic_atom": 0}, {"order": "spins opposed in none of the U–U pairs at 7.16 Å and all at 8.05 Å", "energy_meV_per_magnetic_atom": 0.0}]}, "ground_state": {"method": "r²SCAN+rVV10", "program": "Our DFT code, and our DFT code for spin–orbit coupling", "energy_above_hull_meV_per_atom": 11}, "notes_on_the_results": {"notes": ["The earlier builds can't add it with PAW files that hold 4f electrons in the core. The runs started from the ground state's moments, but not from its filling of the f orbitals, and may have ended in another. The two runs' gaps are 0.86 eV with the coupling and 0.95 eV without it, and the gap that is given adds that change to the ground state's own. The run with the coupling was started afresh, and also from the state without it. The starts ended within 0.1 meV per atom of each other, and the first is given. The spins' common axis was held where it started, and another may be lower in energy.", "By their coarse meshes of k-points, the list's energies can be several meV off.", "Spins are opposed in all of the U–U pairs at 7.16 Å and in half at 7.18 Å. The spins form alternating (110) layers, 6.0 Å apart. With its spins parallel, the net moment is 2.00 μB per formula unit, which counts the spin outside the spheres too.", "This is the lowest state found from seven collinear starts. The list's distances and energies, per U, are from rougher runs with fewer k-points, on the structure relaxed from parallel spins. With the two compared states relaxed and with the full k-points, this state lies 52 meV per U below parallel spins. The list leaves out further states, from −0.5 up.", "In its magnetic order, a distortion strains the crystal by up to 0.3%, which is averaged out in the structure that is given."]}}